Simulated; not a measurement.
{"formula": "C14H14Cl2N4Pb", "space_group": "P2/c", "property": "surface energy and band edges", "of": {"face": "(0 0 1)", "terminations": ["Cl (out of CCl), with H at 1.65 Å, Pb at 1.79 Å, C at 2.69 Å, NH at 3.12 Å, CCl at 3.54 Å and H at 3.72 Å beneath it as cut", "H, with C at 1.04 Å, NH at 1.47 Å, C (out of CCl) at 1.85 Å, 2 H at 2.11 Å, CH at 2.61 Å, C at 2.76 Å, H at 3.09 Å, C at 3.20 Å, H at 3.50 Å, CN at 3.64 Å, C at 4.03 Å, C at 4.13 Å, CN at 4.52 Å, H at 4.67 Å, C at 4.97 Å, H at 5.08 Å, C at 5.41 Å, CH at 5.56 Å, 2 H at 6.06 Å, CCl at 6.28 Å, NH at 6.70 Å, C at 7.13 Å, H at 7.89 Å, Pb at 8.03 Å, H at 8.17 Å, C at 8.93 Å, NH at 9.36 Å, CCl at 9.78 Å and 2 H at 9.99 Å beneath it as cut"]}, "method": {"name": "r²SCAN+rVV10 on a slab, with HSE06 for the band edges that are marked so", "program": "dft", "known_error": "In our tests on ten faces, ionisation energies were on average 0.4 eV off in HSE06 and 0.8 in r²SCAN, and up to 1.1 and 1.7 too low (MgO), and seven faces' affinities 0.3 and 0.4 eV off on average, and up to 0.9 and 1.2; the surface energy is untested."}, "notes": ["Layers, chains or molecules can stay where the learned potential left them, with forces under the limit, so the outer atoms' moves are unsure.", "The cut isn't flat, but goes round some atoms.", "The cut breaks 1.9 Pb–N (2.66 Å) bonds per nm², besides 1.9 H–Cl (2.56 Å) contacts, for the two new faces together.", "The slab's two sides differ, so its energy and stress are their means, and any pair of numbers is in the order of the terminations.", "The slab is bare and stoichiometric. A learned potential (PET-OMat) chose its cut and starting positions, from which r²SCAN+rVV10 relaxed it, with its middle held. A reconstruction may have been missed.", "The remaining notes are on the crystal's structure and ground state.", "Without spin–orbit coupling, the gap in r²SCAN+rVV10 of a halide of Tl or Pb is typically about 10% too narrow."], "structure": {"cell": {"a": 12.891, "b": 4.008, "c": 15.9, "beta": 97.18}, "sites": [["Pb", "2e", 0, 0.0159, 0.25], ["C", "4g", 0.1484, 0.0441, 0.0837], ["C", "4g", 0.22, 0.0201, 0.5276], ["C", "4g", 0.2522, 0.2118, 0.6928], ["C", "4g", 0.312, 0.191, 0.5559], ["C", "4g", 0.3281, 0.2849, 0.6415], ["C", "4g", 0.3666, 0.1568, 0.4072], ["C", "4g", 0.3875, 0.276, 0.4968], ["N", "4g", 0.1634, 0.0511, 0.6648], ["N", "4g", 0.4658, 0.4592, 0.5281], ["H", "4g", 0.0762, 0.1764, 0.0628], ["H", "4g", 0.2017, 0.0612, 0.9627], ["H", "4g", 0.2607, 0.2877, 0.7589], ["H", "4g", 0.293, 0.2636, 0.3771], ["H", "4g", 0.3566, 0.1138, 0.9058], ["H", "4g", 0.3982, 0.4185, 0.6662], ["H", "4g", 0.4304, 0.2248, 0.372], ["Cl", "4g", 0.0955, 0.4734, 0.8635]], "relaxed_in": "r²SCAN+rVV10", "starting_structure": "a measured one from the Crystallography Open Database", "slab": {"atoms": 140, "thickness_A": 31.6, "surface_cell": {"a": 4.01, "b": 12.89, "gamma": 90.0}}}, "values": {"mean_surface_energy_J_per_m2": 0.16, "ionisation_energy_eV": [6.39, 5.93], "electron_affinity_eV": [4.33, 3.88], "ionisation_energy_hse06_eV": [6.8, 6.39], "electron_affinity_hse06_eV": [3.95, 3.54], "mean_tensile_surface_stress_averaged_over_directions_N_per_m": 0.1, "outer_atoms_move_out_from_slab_middle_A": [{"Cl": -0.38}, {"H": 0.0}]}, "ground_state": {"method": "r²SCAN+rVV10", "program": "dft", "energy_above_hull_meV_per_atom": 223, "magnetic_order": "none"}, "notes_on_the_results": {"notes": ["The values leave out spin–orbit coupling, which takes the crystal's gap from 2.05 to 2.03 eV, and can move both band edges."]}, "run_times": {"this_property": ["The learned potential PET-OMat, first guess at the structure, which DFT may not use (70 atoms): 38 s on 4 vCPUs (AMD EPYC).", "The learned potential PET-OMat, screening and relaxations of candidate slabs, 4 runs: from 2.9 min (at most 128 atoms, 1 face) to 11 min (at most 200 atoms, 6 faces) on 16 vCPUs, summing to 20 min.", "r²SCAN+rVV10 relaxation in a fixed cell, 6 runs (cell with vacuum): from 85 s (70 atoms, 8 k-points, 12 steps) to 8.3 min (210 atoms, 4 k-points, 23 steps) on 16 vCPUs (Intel Xeon), summing to 25 min.", "r²SCAN+rVV10 single point, 13 runs: from 15 s (70 atoms, 3 k-points, cell with vacuum) to 1.8 min (140 atoms, 10 k-points, cell with vacuum) on 16 vCPUs, summing to 9.1 min.", "r²SCAN+rVV10 single point with band energies, 5 runs: from 14 s (70 atoms, 15 k-points, bands at 1 k-point) to 2.9 min (140 atoms, 10 k-points, bands at 26 k-points, cell with vacuum) on 16 vCPUs (Intel Xeon), summing to 8.1 min.", "HSE06 single point with band energies (70 atoms, 15 k-points, bands at 1 k-point): 29 s on 32 vCPUs (AMD EPYC).", "HSE06 single point, 3 runs (3 k-points, cell with vacuum): from 48 s (70 atoms) to 2.7 min (140 atoms) on 16 vCPUs, summing to 4.7 min.", "Together these used 18 vCPU-hours.", "These runs were for 3 cuts of its faces together."]}}